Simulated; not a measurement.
{"formula": "NiPd6Au2", "space_group": "C2/m", "property": "relaxed structure and formation energy", "method": {"name": "r²SCAN", "program": "dft", "known_error": "On magnetic metals in our tests, it missed measured formation enthalpies by 0.08 eV per atom and volumes by 2% on average. Its competing phases and elements may have used any of our builds. Put on one zero, their energies agreed within 0.13 meV per atom in nine of ten, but about one magnetic run in fifty ended in another state."}, "notes": ["A learned potential took the relaxation's first steps, and DFT finished it. No distortion of lower symmetry was looked for, except any that an order of spins or orbitals brings, so the crystal may be unstable against one.", "The values with spin–orbit coupling rest on a further run, with no atom moved and the spins started along c. All the others leave it out.", "The hull is built from a list of measured and predicted phases of these elements, in the same method. Most of those were relaxed by a learned potential and then loosely by DFT, which in a few left the potential's cell as it was.", "In our tests the cohesive energies of 22 transition metals missed by 0.4 eV per atom on average, and a compound carries its elements' errors in proportion.", "The states at the Fermi level are averaged over about 0.1 eV.", "A label such as Pd1 counts that element's sites, in the structure's order.", "The formation energy is relative to ferromagnetic fcc Ni, fcc Pd (ferromagnetic in r²SCAN, unlike the real metal; the moments lower that metal by about 10 meV per Pd atom) and fcc Au.", "Our list of phases has no other structure of this formula, so none was compared.", "r²SCAN can give a metal moments that are too large, or that the real one lacks, and can choose the wrong order."], "structure": {"cell": {"a": 8.841, "b": 3.942, "c": 8.317, "beta": 109.47}, "sites": [["Ni", "2a", 0, 0, 0], ["Pd", "4i", 0.0061, 0, 0.6815], ["Pd", "4i", 0.3261, 0, 0.1067], ["Pd", "4i", 0.3456, 0, 0.7918], ["Au", "4i", 0.3324, 0, 0.4419]], "relaxed_in": "r²SCAN", "before_relaxation": {"source": "a calculated one from the Alexandria database", "space_group": "C2/m", "cell": {"a": 8.909, "b": 3.97, "c": 8.427, "beta": 109.3}, "sites": [["Ni", "2a", 0, 0, 0], ["Pd", "4i", 0.0062, 0, 0.6794], ["Pd", "4i", 0.3259, 0, 0.1056], ["Pd", "4i", 0.3459, 0, 0.7919], ["Au", "4i", 0.332, 0, 0.4415]]}}, "values": {"formation_energy_eV_per_atom": -0.038, "energy_above_hull_meV_per_atom": 21, "cohesive_energy_eV_per_atom": 4.05, "band_gap_eV": 0.0, "states_at_fermi_level_per_eV_per_atom": 0.7, "unenhanced_sommerfeld_coefficient_mJ_per_K2_per_mol_of_atoms": 1.66, "density_g_per_cm3": 13.26, "volume_Å3_per_atom": 15.18, "magnetic_order": "ferromagnetic", "kind_of_order_is_decided_in_this_method": true, "net_moment_μB_per_formula_unit": 2.6, "formation_energy_with_spin_orbit_eV_per_atom": -0.043, "band_gap_with_spin_orbit_eV": 0.0, "states_at_fermi_level_with_spin_orbit_per_eV_per_atom": 0.71, "dimensions_of_bonding": 3, "is_polar": false, "nearest_neighbours_Å": {"Ni–Pd": 2.67, "Pd–Pd": 2.68, "Pd–Au": 2.77}, "neighbours": {"Ni": "12 Pd at 2.67 to 2.82 Å [cuboctahedron]", "Pd1": "1 Ni at 2.67 Å, 6 Pd at 2.73 to 2.98 Å and 5 Au (3 at 2.82 and 2 at 2.86 Å) [cuboctahedron]", "Pd2": "8 Pd at 2.68 to 2.79 Å, 3 Ni (1 at 2.72 and 2 at 2.82 Å) and 1 Au at 2.77 Å [cuboctahedron]", "Pd3": "2 Ni at 2.68 Å, 7 Pd at 2.68 to 2.83 Å and 3 Au (2 at 2.85 and 1 at 2.87 Å) [cuboctahedron]", "Au": "9 Pd at 2.77 to 2.87 Å and 3 Au (1 at 2.79 and 2 at 2.81 Å) [cuboctahedron]"}, "shortest_distances_of_other_pairs_Å": {"Ni–Au": 3.87, "Ni–Ni": 3.94}, "lowest_mixture_of_other_formulas": [{"formula": "NiPd3", "space_group": "P4/mmm", "share_of_atoms": 0.444, "formation_energy_eV_per_atom": -0.023, "structure_is_by_analogy": true}, {"formula": "PdAu", "space_group": "I4_1/amd", "share_of_atoms": 0.333, "formation_energy_eV_per_atom": -0.111, "structure_is_from": "our own calculations"}, {"formula": "Pd3Au", "space_group": "Pm-3m", "share_of_atoms": 0.222, "formation_energy_eV_per_atom": -0.055, "structure_is_from": "the Materials Project"}], "energy_above_that_mixture_meV_per_atom": 21}, "run_times": {"relaxation_and_ground_state": ["The learned potential PET-OMat, first guess at the structure, which DFT may not use (9 atoms): 12 s on 4 vCPUs (AMD EPYC).", "r²SCAN single point, 2 runs (9 atoms): 24 s (72 k-points, spin-polarised) and 24 s (320 k-points, light settings) on 4 vCPUs (AMD EPYC).", "r²SCAN single point, 17 runs (spin-polarised): from 18 s (9 atoms, 320 k-points, light settings) to 4.4 min (36 atoms, 240 k-points) on 16 vCPUs (AMD EPYC), summing to 20 min.", "r²SCAN relaxation, 2 runs (spin-polarised, 5 steps): 27 s (9 atoms, 288 k-points) and 8.1 min (36 atoms, 96 k-points) on 16 vCPUs (AMD EPYC).", "r²SCAN single point with band energies (9 atoms, 960 k-points, bands at 482 k-points, spin-polarised): 82 s on 16 vCPUs (AMD EPYC).", "r²SCAN single point with density of states (9 atoms, 144 k-points, 1,152-point k-mesh for the density of states, spin-polarised): 33 s on 16 vCPUs (AMD EPYC).", "r²SCAN+SOC single point with density of states (9 atoms, 144 k-points, 1,152-point k-mesh for the density of states): 71 s on 16 vCPUs (AMD EPYC).", "Together these used 8.6 vCPU-hours."]}}